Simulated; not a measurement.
{"formula": "P3Te2O12", "space_group": "R-3", "property": "electric field gradients and quadrupole couplings", "method": {"name": "r²SCAN", "program": "dft", "known_error": "In our tests on 74 crystals, none a known magnet or with a U, 83 quadrupole couplings lay typically 10% from the measured ones, but small ones can be far off, and in four salts with nearly degenerate d orbitals Fe's Mössbauer splittings were mostly 1.6 to 3 times too large."}, "notes": ["The gradients are for atoms at rest. Vzz is the tensor's principal value of largest size. A coupling is the size of eQVzz/h, for the isotope's tabulated quadrupole moment Q (Stone, IAEA, INDC(NDS)-0833, 2021). A site's number counts its element's sites in the structure's order.", "Spin–orbit coupling is left out, which can move the gradients at and beside Te. In our tests it moved some heavy elements' by next to nothing, and Bi's in Bi₂Se₃ by over half.", "The gradients are those of the magnetic state, whose order, uneven filling of the orbitals or slight distortion can give a site a gradient or an asymmetry that the structure's symmetry forbids. Where it makes a site's atoms differ, the largest is given. An NQR line leaves out the hyperfine field of that order, which would split it.", "The remaining notes are on the crystal's structure and ground state.", "r²SCAN can choose the wrong magnetic order, or give one to a crystal that really has none."], "caution": "The crystal's structure or ground state is in some doubt; see the notes after the results.", "values": {"sites": {"P": {"Vzz_1e21_V_per_m2": -3.29, "asymmetry": 0.5}, "Te1": {"Vzz_1e21_V_per_m2": -4.15, "asymmetry": 0.0}, "Te2": {"Vzz_1e21_V_per_m2": -23.8, "asymmetry": 0.0}, "O1": {"Vzz_1e21_V_per_m2": 8.87, "asymmetry": 0.28, "Vzz_axis": "towards a neighbouring P", "isotope": "17O", "quadrupole_coupling_size_MHz": 5.49, "highest_NQR_line_MHz": 1.62}, "O2": {"Vzz_1e21_V_per_m2": 12.4, "asymmetry": 0.61, "Vzz_axis": "at 27° to its shortest bond (to P)", "isotope": "17O", "quadrupole_coupling_size_MHz": 7.7, "highest_NQR_line_MHz": 2.17}, "O3": {"Vzz_1e21_V_per_m2": 13.5, "asymmetry": 0.3, "Vzz_axis": "at 16° to its shortest bond (to P)", "isotope": "17O", "quadrupole_coupling_size_MHz": 8.35, "highest_NQR_line_MHz": 2.46}, "O4": {"Vzz_1e21_V_per_m2": 13.0, "asymmetry": 0.44, "Vzz_axis": "at 23° to its shortest bond (to P)", "isotope": "17O", "quadrupole_coupling_size_MHz": 8.04, "highest_NQR_line_MHz": 2.33}}}, "structure": {"cell": {"a": 8.611, "c": 21.924}, "sites": [["P", "18f", 0.0021, 0.3023, 0.2537], ["Te", "6c", 0, 0, 0.1579], ["Te", "6c", 0, 0, 0.3623], ["O", "18f", 0.0185, 0.7596, 0.6814], ["O", "18f", 0.0341, 0.1945, 0.5799], ["O", "18f", 0.0771, 0.2284, 0.8938], ["O", "18f", 0.0856, 0.2134, 0.2126]], "relaxed_in": "r²SCAN", "starting_structure": "a calculated one from the Materials Project"}, "ground_state": {"method": "r²SCAN", "program": "dft", "energy_above_hull_meV_per_atom": 57, "magnetic_order": "ferromagnetic", "kind_of_order_is_decided_in_this_method": false}, "notes_on_the_results": {"notes": ["By Löwdin's projections, O2's p orbital along the axis of Vzz holds 1.47 electrons, and the two across it 1.79 each on average; O3's p orbital along the axis of Vzz holds 1.47 electrons, and the two across it 1.81 each on average; O4's p orbital along the axis of Vzz holds 1.47 electrons, and the two across it 1.81 each on average. These counts move charge from anions to cations, so they compare only between sites with like neighbours, and to about 0.03 electron. In our tests such counts followed large changes of a gradient, but not always those of about 10%.", "The remaining notes are on the crystal's structure and ground state.", "The magnetic order is undecided, since no order with opposed spins was tried.", "In r²SCAN, a gap as narrow as this crystal's is often half the real one, or less.", "By the formula's charges, its Te has a partly filled s shell, so in the real crystal those ions may split into two valences, and have no moments. In our tests the lowest forms of BaBiO₃, SrBiO₃ and BiO₂ had two Bi sites and no moments."]}, "run_times": {"this_property": ["r²SCAN single point with electric field gradients (34 atoms, 98 k-points, spin-polarised): 38 s on 16 vCPUs (AMD EPYC).", "r²SCAN single point (34 atoms, 98 k-points, spin-polarised): 42 s on 16 vCPUs (AMD EPYC).", "Together these used 21 vCPU-minutes."]}}